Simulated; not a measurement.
{"formula": "LiCaNb2O6F", "space_group": "I-4m2", "property": "band gap", "method": {"name": "HSE06, without phonons or spin–orbit coupling, but for the values that name the coupling", "program": "dft", "known_error": "In our tests on 25 oxides of early transition metals to which it gave 2 to 4 eV, HSE06 missed the measured gap, mostly an edge of absorption, by 0.4 eV on average, and was usually too wide."}, "notes": ["Coordinates of k are in the reciprocal axes of the conventional cell."], "structure": {"cell": {"a": 3.809, "c": 19.96}, "sites": [["Li", "2a", 0, 0, 0], ["Ca", "2c", 0, 0.5, 0.25], ["Nb", "4f", 0, 0.5, 0.6341], ["O", "4e", 0, 0, 0.1599], ["O", "4e", 0, 0, 0.3383], ["O", "4f", 0, 0.5, 0.5453], ["F", "2d", 0, 0.5, 0.75]], "relaxed_in": "r²SCAN", "starting_structure": "a calculated one from the Alexandria database"}, "values": {"band_gap_eV": 3.41, "gap_type": "indirect", "valence_top_at": "zone-boundary point k = (0.5, 0.5, 0)", "conduction_bottom_at": "Γ", "least_direct_gap_eV": 4.15, "least_direct_gap_at": "Γ", "band_gap_with_spin_orbit_eV": 3.41}, "ground_state": {"method": "r²SCAN", "program": "dft", "energy_above_hull_meV_per_atom": 71, "band_gap_eV": 2.42, "magnetic_order": "none"}, "notes_on_the_results": {"notes": ["Spin–orbit coupling doesn't change the gap in r²SCAN on this structure, and so is taken not to change HSE06's."]}, "run_times": {"this_property": ["HSE06 single point with band energies (11 atoms, 72 k-points, bands at 1 k-point): 14 s on 16 vCPUs (Intel Xeon).", "r²SCAN+SOC single point with band energies (11 atoms, 72 k-points, with a search for the band edges over many further k-points): 18 s on 16 vCPUs (Intel Xeon).", "Together these used 8.5 vCPU-minutes.", "Of these, the runs added for a study of the band edges with spin–orbit coupling (methods run: r²SCAN+SOC) used 4.8 vCPU-minutes.", "A calculation may also rest on runs that weren't added for it."]}}